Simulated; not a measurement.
{"formula": "Ca3In2", "space_group": "C2/c", "property": "plasma frequency and Fermi velocity", "method": {"name": "r²SCAN", "program": "The DFT code and BoltzTraP2 26.3.1", "known_error": "In our tests on 28 metals, its plasma frequencies missed the measured ones by 13% in the median and were mostly too high, most of all in the magnets Fe and FeSn, at 1.7 and 2.6 times the measured."}, "notes": ["BoltzTraP2 interpolated the bands from 544 irreducible k-points. The sums over the Fermi surface are at 300 K, without spin–orbit coupling. The plasma frequency is Drude's, unscreened. All electrons are taken to have one mean free path λ, which isn't calculated. Correlations that make electrons heavier are left out."], "structure": {"cell": {"a": 8.875, "b": 8.55, "c": 8.754, "beta": 110.02}, "sites": [["Ca", "4e", 0, 0.1795, 0.25], ["Ca", "8f", 0.2012, 0.4546, 0.9735], ["In", "8f", 0.1016, 0.2098, 0.6519]], "relaxed_in": "r²SCAN", "starting_structure": "a calculated one from the Open Quantum Materials Database"}, "values": {"plasma_frequency_eV": 2.61, "rms_fermi_velocity_1e5_m_per_s": 3.69, "resistivity_times_mean_free_path_1e-16_ohm_m2": 29.5, "lowest_plasma_frequency_eV": 2.33, "highest_plasma_frequency_eV": 2.9, "resistivity_times_mean_free_path_along_best_axis_1e-16_ohm_m2": 26.2, "resistivity_times_mean_free_path_along_worst_axis_1e-16_ohm_m2": 34.7}, "ground_state": {"method": "r²SCAN", "program": "dft", "energy_above_hull_meV_per_atom": 16, "magnetic_order": "none"}, "notes_on_the_results": {"notes": ["The plasma frequency is 2.90 eV at 9° from [101], 2.55 along b and 2.33 at 8° from [10−1], with a root mean square of 2.61. On their own k-mesh, these sums have 0.60 states per eV and atom at the Fermi level.", "The resistivity times λ is 26.2 × 10⁻¹⁶ Ω m² at 3° from [101], 28.8 along b and 34.7 at 4° from [10−1], with a harmonic mean of 29.5."]}, "run_times": {"this_property": ["r²SCAN single point with band energies, 5 runs (10 atoms, 144 k-points): from 12 s (bands at 86 k-points) to 22 s (bands at 544 k-points) on 16 vCPUs (AMD EPYC), summing to 84 s.", "BoltzTraP2, band interpolation and Boltzmann transport, 3 runs (10 atoms, 6 bands): from 3 s (86 irreducible k-points) to 5 s (202 irreducible k-points) on 4 vCPUs (Intel Xeon), summing to 11 s.", "Together these used 23 vCPU-minutes."]}}